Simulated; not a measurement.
{"formula": "Ni5PdAl6", "space_group": "Cmmm", "property": "relaxed structure and formation energy", "method": {"name": "r²SCAN", "program": "dft", "known_error": "On alloys and other crystals with few anions or none in our tests, it missed measured formation enthalpies by 0.05 eV per atom and volumes by 1.5% on average. Its competing phases and elements may have used any of our builds. Put on one zero, their energies agreed within 0.13 meV per atom in nine of ten, but about one magnetic run in fifty ended in another state."}, "notes": ["A learned potential took the relaxation's first steps, and DFT finished it. No distortion of lower symmetry was looked for, except any that an order of spins or orbitals brings, so the crystal may be unstable against one.", "The hull is built from a list of measured and predicted phases of these elements, in the same method. Most of those were relaxed by a learned potential and then loosely by DFT, which in a few left the potential's cell as it was.", "In our tests the cohesive energies of 22 transition metals missed by 0.4 eV per atom on average, and a compound carries its elements' errors in proportion.", "The states at the Fermi level are averaged over about 0.1 eV.", "A label such as Ni1 counts that element's sites, in the structure's order.", "The formation energy is relative to ferromagnetic fcc Ni, fcc Pd (ferromagnetic in r²SCAN, unlike the real metal; the moments lower that metal by about 10 meV per Pd atom) and fcc Al.", "Our list of phases has no other structure of this formula, so none was compared."], "structure": {"cell": {"a": 4.094, "b": 12.289, "c": 5.81}, "sites": [["Ni", "2a", 0, 0, 0], ["Ni", "4i", 0, 0.3351, 0], ["Ni", "4j", 0, 0.333, 0.5], ["Pd", "2d", 0, 0, 0.5], ["Al", "4l", 0, 0.5, 0.2396], ["Al", "8n", 0, 0.1708, 0.2448]], "relaxed_in": "r²SCAN", "before_relaxation": {"source": "a calculated one from the Alexandria database", "space_group": "Cmmm", "cell": {"a": 4.105, "b": 12.324, "c": 5.944}, "sites": [["Ni", "2a", 0, 0, 0], ["Ni", "4i", 0, 0.3347, 0], ["Ni", "4j", 0, 0.3324, 0.5], ["Pd", "2d", 0, 0, 0.5], ["Al", "4l", 0, 0.5, 0.2396], ["Al", "8n", 0, 0.1705, 0.2451]]}}, "values": {"formation_energy_eV_per_atom": -0.695, "energy_above_hull_meV_per_atom": 23, "cohesive_energy_eV_per_atom": 4.77, "band_gap_eV": 0.0, "states_at_fermi_level_per_eV_per_atom": 0.38, "unenhanced_sommerfeld_coefficient_mJ_per_K2_per_mol_of_atoms": 0.89, "density_g_per_cm3": 6.38, "volume_Å3_per_atom": 12.18, "magnetic_order": "none", "dimensions_of_bonding": 3, "is_polar": false, "nearest_neighbours_Å": {"Ni–Al": 2.46, "Pd–Al": 2.55}, "neighbours": {"Ni1": "8 Al (4 at 2.48 and 4 at 2.54 Å), 4 Ni at 2.88 Å and 2 Pd at 2.90 Å", "Ni2": "8 Al (2 at 2.46, 2 at 2.47 and 4 at 2.49 Å) and 6 Ni (2 at 2.88, 2 at 2.90 and 2 at 2.93 Å)", "Ni3": "8 Al (2 at 2.48, 4 at 2.53 and 2 at 2.55 Å), 4 Ni (2 at 2.89 and 2 at 2.90 Å) and 2 Pd at 2.90 Å", "Pd": "8 Al (4 at 2.55 and 4 at 2.57 Å) and 6 Ni at 2.90 Å", "Al1": "6 Ni (2 at 2.46, 2 at 2.48 and 2 at 2.55 Å), 2 Pd at 2.55 Å and 5 Al (1 at 2.78 and 4 at 2.93 Å)", "Al2": "7 Ni at 2.47 to 2.54 Å, 1 Pd at 2.57 Å and 6 Al at 2.83 to 2.97 Å"}, "lowest_mixture_of_other_formulas": [{"formula": "NiAl", "space_group": "Pm-3m", "share_of_atoms": 0.833, "formation_energy_eV_per_atom": -0.676, "structure_is_from": "the Materials Project"}, {"formula": "PdAl", "space_group": "P2_13", "share_of_atoms": 0.167, "formation_energy_eV_per_atom": -0.926, "structure_is_from": "the Materials Project"}], "energy_above_that_mixture_meV_per_atom": 23}, "notes_on_the_results": {"notes": ["The relaxed crystal is itself among the listed phases, one from Alexandria.", "No lower state came from starting with parallel spins."]}, "run_times": {"relaxation_and_ground_state": ["The learned potential PET-OMat, first guess at the structure, which DFT may not use (12 atoms): 11 s on 4 vCPUs (AMD EPYC).", "r²SCAN single point, 5 runs (12 atoms): from 10 s (216 k-points, light settings) to 21 s (576 k-points) on 4 vCPUs (AMD EPYC), summing to 76 s.", "r²SCAN relaxation (12 atoms, 270 k-points, 5 steps): 12 s on 16 vCPUs (AMD EPYC).", "r²SCAN single point with band energies (12 atoms, 320 k-points, bands at 261 k-points): 10 s on 16 vCPUs (AMD EPYC).", "Together these used 12 vCPU-minutes."]}}